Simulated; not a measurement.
{"formula": "HoTaO4", "space_group": "C2/c", "property": "point defect", "of": {"defect": "Ti on Ta's site"}, "method": {"name": "HSE06 supercell at one k-point, with the atoms held where r²SCAN left them after a search in PBEsol, and corrected for its size", "program": "VASP 6.6.1, with our DFT code for the band gap and the permittivities, and pydefect 0.10.1 for the correction", "known_error": "Only two deep acceptors' levels were checked, which were 0.06 and 0.13 eV deeper than measured; it binds localised holes less deeply than our study in r²SCAN, by up to 2 eV in the widest gaps."}, "notes": ["Charges from +3 to −2 were calculated, in a supercell of 60 atoms whose images lie 9.8 Å apart. There, at one mean-value k-point, away from Γ, VASP relaxed 17 defect structures with PBEsol, and then, with r²SCAN, the best at each charge that the defect held. A relaxation stops, often at its first step in the second functional, once it is predicted to gain under 4 meV more in the first or 8 meV in the second, and that gain is counted. One that runs out of steps may have up to 50 meV left. The size correction (after Kumagai and Oba) uses a static permittivity of 13 to 29 by axis.", "Where Ti has a partly filled d or f shell, its levels are less sure, since its structures and spins come from semilocal functionals, and a hybrid too can misplace such a shell.", "This Ti has no valence electron left to give once the defect's charge is −1, so at +1 the further holes are on the host's atoms. Only the nearest neighbours are listed, so longer bonds may be left out.", "The remaining notes are on the crystal's structure and ground state.", "Ho is calculated as trivalent, with its 4f electrons held in the core, so their moment and levels are left out. Its PAW file is pslibrary's, regenerated with an added f projector that was set by agreement with VASP.", "The gap in r²SCAN is usually too narrow, but the 4f levels that are left out, above all Pr's and Tb's, can really lie inside a wide gap, and make the real one narrower still.", "The ground state's values with spin–orbit coupling are our DFT code's without it, plus the changes that VASP finds in r²SCAN, since our DFT code can't add it with our PAW files that hold 4f electrons in the core."], "caution": "Some of these results are doubtful; see the notes after them.", "values": {"host_band_gap_eV": 5.72, "stable_charges": [1, -1, -2], "further_charges_may_be_stable": true, "transition_levels": [{"charges": "+1/-1", "above_valence_band_eV": 0.97, "below_conduction_band_eV": 4.74}, {"charges": "-1/-2", "above_valence_band_eV": 4.92, "below_conduction_band_eV": 0.8}]}, "structure": {"cell": {"a": 6.963, "b": 10.901, "c": 5.048, "beta": 130.83}, "sites": [["Ho", "4e", 0, 0.1312, 0.25], ["Ta", "4e", 0, 0.6026, 0.25], ["O", "8f", 0.1587, 0.2894, 0.6604], ["O", "8f", 0.2442, 0.4687, 0.2133]], "relaxed_in": "r²SCAN", "starting_structure": "a calculated one from the Materials Project"}, "ground_state": {"method": "r²SCAN", "program": "our DFT code", "energy_above_hull_meV_per_atom": 0, "magnetic_order_without_4f_moments": "none"}, "notes_on_the_results": {"notes": ["VASP then ran HSE06 on four of the defect's structures and on the perfect cell, with the atoms held. Those are the states that were stable in r²SCAN or might become so, with any other spin that lay lowest in PBEsol but that neither of the two could hold, and the hybrid hasn't tested any other charge. The valence-band top is the perfect cell's highest level, moved by r²SCAN's step from its k-point to the true top, and the gap of 5.7 eV is HSE06's by our DFT code. These values leave out spin–orbit coupling, which narrows the ground state's gap by 0.04 eV. The 4f electrons of Ho are held in the core, so any band edge, level or trapping that they would bring is left out.", "As the Fermi level rises through the gap, the defect's charge goes from +1 to −1, then −2. (+1/−1) lies 0.97 eV above the valence-band top and 4.74 eV below the conduction-band bottom. It takes more than one electron at once, but there the charge 0 lies 0.05 eV higher, so near that a negative U isn't shown. (−1/−2) lies 4.92 eV above the valence-band top and 0.80 eV below the conduction-band bottom.", "Counting from the valence-band top, the study from r²SCAN's energies, in the same gap, has (+1/0) unsettled at 0.61 eV; (0/−1) at 1.11 eV; (−1/−2) at 5.19 eV. That study's energy at a charge of 0 isn't plain r²SCAN's, whose self-interaction tends to spread a carrier. The trapped hole's energy is taken from its orbital, as calculated in the same structure without that carrier.", "At a charge of −1, it has 4 O at 1.81 to 1.94 Å, where Ta had 4 O at 1.86 to 1.94 Å. At a charge of −2, with one unpaired electron and 95% of the atoms' spin on one Ti, it has 4 O at 1.91 to 2.03 Å, where Ta had 4 O at 1.86 to 1.94 Å. At a charge of +1, it has 6 O at 1.88 to 2.04 Å, where Ta had 4 O at 1.86 to 1.94 Å, and lies 0.4 Å off the site, and 2 O atoms have moved 0.7 Å off their sites, and two O have formed a bond of 1.50 Å.", "At a charge of +1, HSE06 leaves a force of 0.8 eV/Å, net of any in the perfect cell, on an atom, so that state might gain up to some tenths of an eV by relaxing. With self-interaction taken out, the study in r²SCAN traps a hole 1.11 eV from the valence-band top, at a charge of 0. Methods can differ by half an eV or more on such a carrier, even on one structure.", "In the study in r²SCAN, the last electron at a charge of −2 is bound hardly more deeply, if at all, than one that traps itself in the perfect crystal, which gains 0.63 eV with its self-interaction avoided. So it may belong or pass to the host, and that charge may not be stable. In such a compound of Ta, HSE06's gap may be too wide as well as too narrow, and the levels' depths err with it.", "Another form of this crystal is 3 meV per atom lower, so this one may be unstable to a distortion that this supercell can't hold."]}, "run_times": {"this_property": ["Our DFT code, r²SCAN single point (12 atoms, 75 k-points): 6 s on 4 vCPUs (AMD EPYC 9R45).", "Our DFT code, HSE06 single point with band energies (12 atoms, 45 k-points, bands at 4 k-points): 52 s on 16 vCPUs (Intel Xeon).", "Our DFT code, r²SCAN single point with band energies (12 atoms, 147 k-points, bands at 4 k-points): 11 s on 4 vCPUs (Intel Xeon 6975P-C).", "Our DFT code, r²SCAN DFPT Γ-point phonons, permittivity and Born charges with their ground state (12 atoms, 75 k-points, 144-point k-mesh for the field's response in a reduced basis, 672-point k-mesh for the sum of the electric susceptibility): 11 min on 4 vCPUs (Intel Xeon 6975P-C).", "pydefect, finite-size charge corrections, 28 runs: 2 to 4 s each on 4 vCPUs (AMD EPYC), summing to 79 s.", "Its runs, timed or not, include those on the perfect crystal, and the semilocal search for the defect's structures."]}}